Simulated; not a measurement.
{"reaction": "Zr(MeCp)(OiPr)3 → Zr(MeCp)(OH)(OiPr)2 + propene", "what": "Loss of an alkene from OiPr in triisopropoxo(methylcyclopentadienyl)zirconium, in the gas", "ligands": {"MeCp": "methylcyclopentadienyl", "OiPr": "isopropoxo", "OH": "hydroxo"}, "about": "Each species is calculated as one uncharged molecule in vacuum, in its lowest form found, whatever its form in a real solid, liquid or vapour. Molecules are chosen to fill series, and some have never been made.", "series": ["Loss of an alkene from OiPr in M(MeCp)(OiPr)3, in the gas", "Loss of an alkene from OiPr in Zr(OiPr)3Z, in the gas"], "method": {"program": "The DFT code, in Gaussian basis sets, with all electrons and scalar relativity (X2C).", "structures": "Shapes, conformers and spins were searched with the learned potential OrbMol-v2. The lowest few of each spin were then relaxed in PBE0-D3(BJ), which also gave the harmonic vibrations. That used x2c-TZVPPall on C and H, and the energies' basis on other atoms.", "energies": "Single points on those structures, each with a search for lower electronic states, in x2c-TZVPPall (quadruple zeta from K on) with added diffuse functions, and with no counterpoise correction. Open shells are unrestricted, and so is a singlet where that lowers it. Each species has the spin that is lowest in ωB97M-V, which is the main method. ωB97M(2) is a double hybrid.", "thermal_terms": "An ideal gas at 1 bar, of rigid rotors with PBE0-D3(BJ)'s unscaled harmonic vibrations. The entropy of modes under about 100 cm⁻¹ is damped by Grimme's formula. Only one conformer counts, so entropies and free energies of floppy molecules are rough. All the methods share these terms, and the spin–orbit shift.", "charges_and_bond_orders": "Intrinsic charges and spin populations come from the DFT code's own form of intrinsic atomic orbitals, and bond orders are Wiberg–Mayer indices in similar orbitals.", "spin_orbit_coupling": "Its shift is that of self-consistent two-component PBE0, in a triple-zeta basis with spin–orbit core potentials on heavy atoms. A light degenerate radical has its first-order lowering instead, and a free F, Cl or Br atom has its hydride's shift plus that lowering (an atom's from the DFT code's built-in PBE atom)."}, "check_against_measurements": "This kind of step is unchecked, as the check had no such case. On 16 measured enthalpies of reductive elimination (of H2, CH4, SiH4 or a halogen, mostly from groups 13 and 14), ωB97M-V is off by a mean of 11 kJ/mol (3.7%), and passes the marks that were set beforehand.", "check_of_the_search": "Of 139 random reactions that were searched again, with 2.5 times the effort and other random starts, 0 of 263 species and 2 of 32 saddles came out over 4 kJ/mol lower. The largest fall in a barrier was 41 kJ/mol (13%). The reaction enthalpies moved by a mean of 0.1 kJ/mol (0.04%). That leaves out 1 whose repeat hadn't ended.", "products_less_reactants": {"enthalpy_at_298_K_kJ_per_mol": {"ωB97M-V": 71.6, "PBE0-D3(BJ)": 81.8, "r²SCAN-D4": 75.7, "ωB97M(2)": 75.6}, "agreement": "The 4 values agree on its sign. They span 10 kJ/mol, or 14% of ωB97M-V's.", "its_parts_kJ_per_mol": {"ωB97M-V electronic energy": 83.3, "spin–orbit shift": 0.0, "PBE0-D3(BJ) zero-point energy": -14.3, "heating to 298 K": 2.6}, "PBE0-D3(BJ)_entropy_at_298_K_J_per_mol_K": 186, "ωB97M-V_Gibbs_energy_at_1_bar_kJ_per_mol": {"298 K": 16, "500 K": -25, "700 K": -66}, "D3(BJ)_dispersion's_part_of_PBE0's_value_kJ_per_mol": 14.3}, "barrier": {"path": "One step, in the reactant's spin, in which a hydrogen moves from the alkyl group's second carbon to the ligand's donor atom, whose bond to that group breaks. No other mechanism was searched, and one may be faster.", "search": "It's the lowest found in 48 tries with the learned potential OrbMol-v2, refined in PBE0-D3(BJ). Only the potential's own saddle, which lies close by, was followed downhill to both sides.", "check_against_measurements": "This kind of step is unchecked, as the check had no such case. A check on 9 measured activation energies (of β-hydride elimination from alkyls of B, Al and Ga, and of the decay of SiH4, Si2H6 and GeH4) missed its marks, as only 5 gave a saddle in PBE0. With ωB97M-V added for such saddles, 9 of the same cases give one, and ωB97M-V is off by a mean of 10 kJ/mol (6.3%), and most on Si2H6, whose saddle lies under its products. Its changes between like molecules are 83% off, and too few are clear for a verdict.", "from_the_separate_reactants_to_the_saddle_without_tunnelling": {"enthalpy_at_298_K_kJ_per_mol": {"ωB97M-V": 264.2, "PBE0-D3(BJ)": 258.2, "r²SCAN-D4": 240.4, "ωB97M(2)": 262.4}, "agreement": "The 4 values agree on its sign. They span 24 kJ/mol, or 9% of ωB97M-V's.", "its_parts_kJ_per_mol": {"ωB97M-V electronic energy": 284.9, "spin–orbit shift": 0.0, "PBE0-D3(BJ) zero-point energy": -21.4, "heating to 298 K": 0.7}, "PBE0-D3(BJ)_entropy_at_298_K_J_per_mol_K": 7, "ωB97M-V_Gibbs_energy_at_1_bar_kJ_per_mol": {"298 K": 262, "500 K": 261, "700 K": 260}, "D3(BJ)_dispersion's_part_of_PBE0's_value_kJ_per_mol": -2.1}, "saddle_in_PBE0-D3(BJ)": {"imaginary_wavenumber_cm⁻¹": 1844, "breaking": [{"bond": "C–H", "length_Å": 1.32, "order": 0.44}, {"bond": "O–C", "length_Å": 2.007, "order": 0.37}], "forming": [{"bond": "O–H", "length_Å": 1.33, "order": 0.32}], "moving_hydrogen's_intrinsic_charge_e": 0.34, "centre's_intrinsic_charge_e": 1.5, "atoms_Å": "Zr 0.000 0.000 0.000; C 1.350 -1.965 -0.868; C 1.489 -2.017 0.538; C 0.998 -3.099 1.437; C 2.203 -0.862 0.923; C 2.530 -0.120 -0.237; C 2.002 -0.804 -1.345; H 0.831 -2.694 -1.473; H 0.862 -2.733 2.454; H 1.712 -3.927 1.469; H 0.039 -3.489 1.097; H 2.456 -0.593 1.939; H 3.065 0.818 -0.260; H 2.057 -0.487 -2.376; C -2.221 1.080 -3.508; C -0.785 0.959 -3.032; C -0.019 2.259 -3.214; O -0.767 0.576 -1.695; H -2.751 0.138 -3.355; H -2.737 1.860 -2.943; H -2.265 1.335 -4.569; H -0.289 0.178 -3.630; H 1.012 2.144 -2.874; H -0.485 3.051 -2.623; H -0.005 2.567 -4.262; C 1.015 3.810 0.700; C 0.812 2.678 1.691; C 0.024 3.126 2.909; O 0.154 1.617 1.074; H 0.047 4.174 0.346; H 1.554 4.643 1.157; H 1.583 3.463 -0.165; H 1.801 2.330 2.028; H -0.118 2.291 3.596; H -0.959 3.492 2.603; H 0.541 3.929 3.439; C -3.732 -1.555 1.403; C -3.097 -0.326 1.671; C -3.348 0.895 0.872; O -1.384 -1.024 0.892; H -4.470 -1.581 0.610; H -2.512 -1.729 0.929; H -3.872 -2.250 2.222; H -2.621 -0.184 2.634; H -2.530 1.610 0.944; H -4.253 1.368 1.272; H -3.532 0.649 -0.174"}}, "rates": {"method": "Transition-state theory for this one path, with no tunnelling or recrossing. It's capped where the step or its reverse would outrun the collisions of hard spheres 5 Å across. It's the forward rate alone, in the high-pressure limit, so a small molecule at a reactor's pressure can be far slower, and a surface far faster. The rates aren't checked against measurements, and an error of 10 kJ/mol changes one 8-fold at 300 °C. The methods share their entropies, whose error can be tenfold too, and isn't in the spread.", "200 °C": {"log10_of_the_rate_per_s": {"ωB97M-V": -15.8, "PBE0-D3(BJ)": -15.2, "r²SCAN-D4": -13.2, "ωB97M(2)": -15.6}, "spread_across_methods_in_powers_of_ten": 2.6, "in_ωB97M-V": {"set_by": "the saddle", "ΔH_kJ_per_mol": 265, "log10_of_the_prefactor_of_exp(−ΔH/RT)_per_s": 13.4}}, "300 °C": {"log10_of_the_rate_per_s": {"ωB97M-V": -10.7, "PBE0-D3(BJ)": -10.1, "r²SCAN-D4": -8.5, "ωB97M(2)": -10.5}, "spread_across_methods_in_powers_of_ten": 2.2, "in_ωB97M-V": {"set_by": "the saddle", "ΔH_kJ_per_mol": 265, "log10_of_the_prefactor_of_exp(−ΔH/RT)_per_s": 13.5}}, "400 °C": {"log10_of_the_rate_per_s": {"ωB97M-V": -7.0, "PBE0-D3(BJ)": -6.6, "r²SCAN-D4": -5.2, "ωB97M(2)": -6.9}, "spread_across_methods_in_powers_of_ten": 1.8, "in_ωB97M-V": {"set_by": "the saddle", "ΔH_kJ_per_mol": 266, "log10_of_the_prefactor_of_exp(−ΔH/RT)_per_s": 13.6}}}, "species": [{"species": "Zr(MeCp)(OiPr)3", "name": "triisopropoxo(methylcyclopentadienyl)zirconium", "formula": "C15H28O3Zr", "spin": "singlet", "starts_relaxed": {"by the learned potential": 48, "by DFT, until clearly higher": 2}, "in_PBE0-D3(BJ)": {"bonds_to_the_centre": [{"ligand": "MeCp", "count": 1, "binds": "by 5 of its 5 possible donor atoms", "distances_Å": {"Zr–C": [2.53, 2.538, 2.542, 2.544, 2.558]}, "sum_of_those_bonds'_orders": 1.02, "ligand's_intrinsic_charge_e": -0.38}, {"ligand": "OiPr", "count": 3, "distances_Å": {"Zr–O": 1.933}, "bond_order": 0.97, "relaxed_force_constant_N_per_m": 328, "ligand's_intrinsic_charge_e": -0.38}], "angles_degrees": {"MeCp–Zr–O": [111, 113, 115], "O–Zr–O": [106]}, "centre's_charge_e": {"intrinsic": 1.51, "Bader": 2.5}, "dipole_moment_D": 0.95, "highest_filled_level_eV": -6.59, "orbital_gap_eV": 6.34, "zero_point_energy_kJ_per_mol": 1063.8, "entropy_at_298_K_J_per_mol_K": 714, "strongest_harmonic_infrared_bands_[cm⁻¹,km/mol]": [[1045, 386], [1180, 217], [1199, 894], [1235, 153], [3127, 243]], "atoms_Å": "Zr 0.000 0.000 0.000; C 1.212 -2.012 -0.961; C 1.143 -2.247 0.429; C 0.413 -3.356 1.108; C 1.927 -1.253 1.057; C 2.504 -0.435 0.057; C 2.060 -0.902 -1.190; H 0.702 -2.587 -1.721; H 0.050 -3.049 2.089; H 1.071 -4.218 1.250; H -0.444 -3.687 0.520; H 2.066 -1.144 2.123; H 3.144 0.418 0.228; H 2.295 -0.473 -2.153; C -2.078 0.192 -3.636; C -0.683 0.542 -3.151; C -0.247 1.921 -3.610; O -0.641 0.474 -1.760; H -2.366 -0.799 -3.283; H -2.799 0.916 -3.248; H -2.128 0.202 -4.726; H 0.022 -0.200 -3.559; H 0.756 2.146 -3.245; H -0.930 2.677 -3.217; H -0.243 1.989 -4.700; C 1.586 3.597 0.100; C 1.177 2.758 1.298; C 0.403 3.568 2.321; O 0.405 1.676 0.879; H 0.697 3.981 -0.406; H 2.207 4.442 0.404; H 2.149 2.994 -0.615; H 2.089 2.371 1.780; H 0.110 2.938 3.161; H -0.504 3.974 1.866; H 1.004 4.398 2.699; C -3.364 -1.963 0.020; C -2.690 -1.427 1.270; C -3.607 -0.510 2.059; O -1.526 -0.741 0.929; H -3.637 -1.135 -0.639; H -2.688 -2.623 -0.527; H -4.267 -2.524 0.268; H -2.416 -2.278 1.911; H -3.092 -0.126 2.940; H -4.505 -1.040 2.384; H -3.907 0.339 1.441"}}, {"species": "Zr(MeCp)(OH)(OiPr)2", "name": "hydroxodiisopropoxo(methylcyclopentadienyl)zirconium", "formula": "C12H22O3Zr", "spin": "singlet", "starts_relaxed": {"by the learned potential": 48, "by DFT, until clearly higher": 2}, "in_PBE0-D3(BJ)": {"bonds_to_the_centre": [{"ligand": "MeCp", "count": 1, "binds": "by 5 of its 5 possible donor atoms", "distances_Å": {"Zr–C": [2.531, 2.533, 2.542, 2.543, 2.555]}, "sum_of_those_bonds'_orders": 1.03, "ligand's_intrinsic_charge_e": -0.38}, {"ligand": "OH", "count": 1, "distances_Å": {"Zr–O": 1.955}, "bond_order": 0.95, "relaxed_force_constant_N_per_m": 277, "ligand's_intrinsic_charge_e": -0.42}, {"ligand": "OiPr", "count": 2, "distances_Å": {"Zr–O": 1.929}, "bond_order": 0.97, "relaxed_force_constant_N_per_m": 341, "ligand's_intrinsic_charge_e": -0.37}], "angles_degrees": {"MeCp–Zr–O": [111, 114], "O–Zr–O": [105, 106]}, "centre's_charge_e": {"intrinsic": 1.53, "Bader": 2.51}, "dipole_moment_D": 1.56, "highest_filled_level_eV": -6.65, "orbital_gap_eV": 6.39, "zero_point_energy_kJ_per_mol": 840.1, "entropy_at_298_K_J_per_mol_K": 636, "strongest_harmonic_infrared_bands_[cm⁻¹,km/mol]": [[1045, 181], [1198, 363], [1224, 324], [3130, 186], [4007, 147]], "atoms_Å": "Zr 0.000 0.000 0.000; C -2.351 0.886 0.320; C -2.483 -0.520 0.304; C -3.225 -1.327 -0.706; C -1.814 -1.012 1.446; C -1.305 0.086 2.179; C -1.638 1.259 1.484; H -2.740 1.560 -0.430; H -2.814 -2.333 -0.793; H -4.276 -1.422 -0.422; H -3.188 -0.861 -1.691; H -1.712 -2.054 1.714; H -0.731 0.027 3.092; H -1.369 2.265 1.768; O 0.781 1.734 -0.454; H 0.686 2.678 -0.391; C 0.111 -3.283 -2.153; C -0.248 -1.908 -2.685; C 0.639 -1.498 -3.845; O -0.149 -0.962 -1.666; H 0.015 -4.043 -2.931; H -0.542 -3.556 -1.322; H 1.141 -3.285 -1.790; H -1.290 -1.931 -3.037; H 1.684 -1.480 -3.528; H 0.371 -0.501 -4.195; H 0.541 -2.198 -4.678; C 3.077 -1.078 2.642; C 1.858 -1.744 2.032; C 2.174 -3.126 1.493; O 1.349 -0.944 1.010; H 3.473 -1.669 3.470; H 3.859 -0.968 1.887; H 2.823 -0.084 3.014; H 1.089 -1.844 2.814; H 2.935 -3.057 0.713; H 1.282 -3.581 1.059; H 2.547 -3.780 2.285"}}, {"species": "propene", "name": "propene", "formula": "C3H6", "smiles": "C=CC", "spin": "singlet"}], "run_times": ["search over shapes, conformers and spins, with the learned potential OrbMol-v2, 3 runs (9 to 47 atoms): 18 to 908 s each on 4 vCPUs (AMD EPYC).", "PBE0-D3(BJ) relaxations and vibrations, in the DFT code (47 atoms): 884 s on 32 vCPUs (AMD EPYC).", "single points in four functionals, with PBE0's charges and bond orders, in the DFT code, 2 runs (47 atoms): 213 to 219 s each on 32 vCPUs (AMD EPYC).", "PBE0-D3(BJ) relaxations and vibrations, in the DFT code (38 atoms): 874 s on 16 vCPUs (AMD EPYC).", "single points in four functionals, with PBE0's charges and bond orders, in the DFT code (38 atoms): 430 s on 16 vCPUs (AMD EPYC).", "PBE0-D3(BJ) relaxations and vibrations, in the DFT code (9 atoms): 12 s on 4 vCPUs (AMD EPYC).", "single points in four functionals, with PBE0's charges and bond orders, in the DFT code (9 atoms): 27 s on 4 vCPUs (AMD EPYC).", "PBE0 single points without and with spin–orbit coupling, in the DFT code, 3 runs (38 to 47 atoms): 40 to 81 s each on 16 vCPUs (AMD EPYC).", "PBE0 single points without and with spin–orbit coupling, in the DFT code (9 atoms): 4 s on 4 vCPUs (AMD EPYC).", "search for the saddle point, with the learned potential OrbMol-v2 (47 atoms): 1,917 s on 4 vCPUs (AMD EPYC).", "PBE0-D3(BJ) saddle search and vibrations, in the DFT code (47 atoms): 521 s on 32 vCPUs (AMD EPYC)."]}